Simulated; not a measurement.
{"formula": "Tl2CrTi2S6", "space_group": "P-1", "property": "magnetic ground state among collinear orders", "method": {"name": "r²SCAN", "program": "dft", "known_error": "On insulators without a U in our tests, it told rightly whether a magnet has a net moment or is an antiferromagnet in 124 of 135, missed measured ordered moments by 0.4 μB on average, and gave an order to 9 of 22 that really have none. Its competing phases and elements may have used any of our builds. Put on one zero, their energies agreed within 0.13 meV per atom in nine of ten, but about one magnetic run in fifty ended in another state."}, "notes": ["The moments are spins alone, and a site's is that within a sphere whose radius is about 0.4 of its atom's shortest bond.", "The values with spin–orbit coupling rest on a further run, with no atom moved and the spins started along c. All the others leave it out."], "caution": "Some of these results are doubtful; see the notes after them.", "structure": {"cell": {"a": 6.058, "b": 6.107, "c": 7.883, "alpha": 74.1, "beta": 82.84, "gamma": 60.44}, "sites": [["Tl", "2i", 0.3319, 0.8276, 0.4954], ["Cr", "1a", 0, 0, 0], ["Ti", "2i", 0.3478, 0.308, 0.0002], ["S", "2i", 0.0019, 0.2678, 0.1764], ["S", "2i", 0.3198, 0.0705, 0.8104], ["S", "2i", 0.3314, 0.6058, 0.1759]], "relaxed_in": "r²SCAN", "starting_structure": "a calculated one from the Alexandria database"}, "values": {"magnetic_order": "antiferromagnetic", "kind_of_order_is_decided_in_this_method": false, "net_moment_μB_per_formula_unit": 0.0, "site_moments_μB": {"Cr": [2.72, -2.72], "Ti": [0.37, -0.37]}, "with_spin_orbit": {"sizes_of_spin_moments_μB": {"Cr": 2.71, "Ti": 0.37}}, "without_it_on_the_same_k_points": {"sizes_of_spin_moments_μB": {"Cr": 2.72, "Ti": 0.37}}, "list_of_orders_from_another_structure_or_filling": [{"order": "parallel spins on Cr with Ti opposed", "energy_meV_per_magnetic_atom": 0}, {"order": "spins opposed in none of the Cr–Cr pairs at 6.05 Å and half at 7.92 Å", "energy_meV_per_magnetic_atom": 1.3}, {"order": "spins opposed in none of the Cr–Cr pairs at 6.05 Å and all at 7.92 Å", "energy_meV_per_magnetic_atom": 5.4}, {"order": "the ground state's order (spins opposed in 2/3 of the Cr–Cr pairs at 6.05 Å and none at 7.92 Å)", "energy_meV_per_magnetic_atom": 33}]}, "ground_state": {"method": "r²SCAN", "program": "dft", "energy_above_hull_meV_per_atom": 17}, "notes_on_the_results": {"notes": ["By their coarse meshes of k-points, the list's energies can be several meV off.", "The runs in the list of orders had another structure, spin state or filling of the orbitals than the ground state, so their energies don't measure the coupling of its spins.", "The crystal's relaxation began in space group C2/m with 11 atoms in the primitive cell, and didn't keep that symmetry.", "The magnetic order is undecided, since the orders that were compared may have ended in different structures or states. The values are for the one that ends lowest. Spins are parallel out to 6.06 Å, and opposed in all of the Cr–Cr pairs at 6.11 Å and in all at 6.12 Å. The spins form alternating (010) layers, 5.1 Å apart.", "This is the lowest state found from nine collinear starts. The list's distances and energies, per Cr, are from rougher runs with fewer k-points, on the structure to which parallel spins first relaxed. With the two compared states relaxed and with the full k-points, this state lies 17.8 meV per Cr below the state whose large Cr spins are parallel. The list leaves out further states, from +35 up.", "This order ends lower than in the list, after a relaxation that strains the crystal by up to 1.5% and shifts atoms by up to 0.12 Å.", "Parallel spins gain 39 meV per Cr by a distortion that changes the crystal's symmetry, to which an opposed order led, and the comparison allows for that.", "The spins lie far apart for so large a coupling. So the final difference probably comes from a distortion or a state that only one of the orders reached.", "Calculated moments can open a gap as narrow as this crystal's in one that is really a metal, as r²SCAN's do in TaSe₂, though a real gap may also be wider."]}}